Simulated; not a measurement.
{"material": "amorphous Al₀.₈Er₀.₂O₁.₅ on Si", "family": "amorphous insulators on silicon, germanium and other cubic channels", "design": {"channel": "Si", "host": "Al", "guest": "Er", "share": 0.2, "nitrogen": 0}, "what": "one periodic stack of amorphous Al₀.₈Er₀.₂O₁.₅ and Si(001), with two interfaces", "formula": "Al40Er10O91Si88", "method": "A stack is periodic, with two abrupt interfaces on Si(001), and has no native oxide, interlayer, hydrogen or fixed charge. The insulator has just enough extra anions to take the electrons of the faces' cut bonds. The insulator was melted and quenched between the faces by the learned potential PET-MAD, with every mass set to 25 u, under restraints that keep the channel whole, its back bonds free of anions, the anions apart and the film unpolarised. Then r²SCAN relaxed it for up to about eight steps at one k-point, with the channel's inner planes held, and lined up the two sides by the potentials at their atoms. The insulator's edges are medians over 6 cells of the glass alone, which PET-MAD quenched and r²SCAN relaxed. They are from PBE0 with 1/ε∞ of exact exchange, in one snapshot of PET-MAD's zero-point and 300 K vibrations. The channel's edges are HSE06's at r²SCAN's lattice, with the valence edge raised as spin–orbit coupling raises r²SCAN's. The code is our DFT code, but for the channel's lattice and spin–orbit shift and the glass's ε∞, which are VASP's.", "check_against_measurements": {"summary": "This method failed its check, against internal photoemission from one group on 12 channels and photoemission from seven groups on silicon. Between channels, a change in the insulator's conduction edge over the channel's valence edge was 0.68 eV off (root mean square), where 0.5 was allowed and predicting no change gives 0.70. A change of insulator was 0.69 eV off for electrons, against 0.64, and 0.87 for holes, against 0.92. Without silica, both were about twice as far off as predicting no change. Against internal photoemission, the conduction edges of insulators other than silica lay 0.5 eV too low on silicon, on average, and 0.5 eV too high on germanium. Barriers for holes were 0.7 eV too high on average, and Al₂O₃'s and HfO₂'s on silicon 0.9 to 2.3 eV too high. Nine of the alloy channels weren't compared, SiGe among them. The channel's gap, which the barrier for electrons subtracts, is unchecked, as are the density, the permittivity and the bonds.", "properties": {}}, "known_limit": "Where our DFT code holds a lanthanide's 4f shell in the core, it uses pslibrary's PAW files with an added f projector. That projector was set by agreement with VASP, so a repeat in VASP isn't wholly independent.", "caveats": ["The potential feels no long-range field, and it sets where the ions near the interface end up, and so the interface's dipole. Melting eight pairs again in r²SCAN moved their mean barriers by up to 0.7 eV, and the standard errors leave that out.", "A stack has a gap if r²SCAN gives it over 0.3 eV at its one k-point. The others are averaged in, and the mean is unsound if they are the majority.", "The learned potential treated Er as Y. DFT has Er with its 4f shell in the core, so the edges leave out any 4f levels.", "By our own rule, a cell is partly crystallised if its cations' strongest Bragg peak is over half a perfect crystal's. Glassy ones have 0.15 to 0.4 of it, and some lie between.", "The hybrid's gaps of these glasses can miss those of real films by about 2 eV either way. Silica's is 9.9 eV against a measured 8.9 (Afanas'ev and Stesmans, 2000)."], "why_null": "On silicon, melts by this potential put the conduction edges of Al₂O₃, AlN and ZrO₂ 0.9 to 1.7 eV below those from internal photoemission, so such melts' barriers are left null where the cations are mostly Al or mostly Zr.", "against_photoemission": "This very pair wasn't compared. In the check's Al₂O₃ on Si, the insulator's conduction edge over the channel's valence edge is 1.37 eV below the median of 4 series of measurements (whose values span 0.6 eV), and the barrier for holes is 1.87 eV above the median of 6 series of measurements (whose values span 1.0 eV). This design may miss by another amount.", "this_stack": {"electron_barrier_ev": null, "hole_barrier_ev": null, "r2scan_gap_at_one_k_point_ev": 1.266}, "mean_of_all_stacks": {"electron_barrier_ev": null, "hole_barrier_ev": null, "percent_with_a_gap": 100.0}, "partly_crystallised": false, "strongest_bragg_peak_of_the_cations": 0.191, "mean_atom_of_the_channel_faces": {"bonds_to_insulator_anions": 2.0, "bonds_to_insulator_cations": 0.0, "bonds_along_the_face": 0.0, "share_with_under_four_bonds": 0.0}, "largest_force_left_ev_angstrom": 0.072, "quench_ps": 13.8, "structure_from_learned_potential": {"lattice_angstrom": [[10.88, 0.0, 0.0], [0.0, 10.88, 0.0], [0.0, 0.0, 30.61]], "sites_fractional": [["Si", 0.0337, 0.0331, 0.4457], ["Si", 0.2424, 0.2364, 0.439], ["Si", 0.9992, 0.5057, 0.4342], ["Si", 0.202, 0.7176, 0.4484], ["Si", 0.5084, 0.0024, 0.4452], ["Si", 0.7961, 0.2972, 0.4456], ["Si", 0.5246, 0.5199, 0.4493], ["Si", 0.7349, 0.7278, 0.4454], ["Si", 0.1306, 0.3757, 0.3963], ["Si", 0.381, 0.1201, 0.3983], ["Si", 0.1244, 0.8761, 0.4013], ["Si", 0.3694, 0.6229, 0.4071], ["Si", 0.6301, 0.3784, 0.4037], ["Si", 0.8829, 0.1349, 0.403], ["Si", 0.6277, 0.8732, 0.4013], ["Si", 0.8695, 0.6307, 0.3955], ["Si", 0.001, 0.2516, 0.3542], ["Si", 0.2523, 0.997, 0.3554], ["Si", 0.0005, 0.7555, 0.3547], ["Si", 0.2561, 0.5039, 0.3557], ["Si", 0.5042, 0.2525, 0.357], ["Si", 0.7538, 0.0034, 0.3582], ["Si", 0.4962, 0.749, 0.3583], ["Si", 0.7463, 0.4991, 0.3545], ["Si", 0.125, 0.125, 0.311], ["Si", 0.375, 0.375, 0.311], ["Si", 0.125, 0.625, 0.311], ["Si", 0.375, 0.875, 0.311], ["Si", 0.625, 0.125, 0.311], ["Si", 0.875, 0.375, 0.311], ["Si", 0.625, 0.625, 0.311], ["Si", 0.875, 0.875, 0.311], ["Si", 0.0, 0.0, 0.2666], ["Si", 0.25, 0.25, 0.2666], ["Si", 0.0, 0.5, 0.2666], ["Si", 0.25, 0.75, 0.2666], ["Si", 0.5, 0.0, 0.2666], ["Si", 0.75, 0.25, 0.2666], ["Si", 0.5, 0.5, 0.2666], ["Si", 0.75, 0.75, 0.2666], ["Si", 0.125, 0.375, 0.2221], ["Si", 0.375, 0.125, 0.2221], ["Si", 0.125, 0.875, 0.2221], ["Si", 0.375, 0.625, 0.2221], ["Si", 0.625, 0.375, 0.2221], ["Si", 0.875, 0.125, 0.2221], ["Si", 0.625, 0.875, 0.2221], ["Si", 0.875, 0.625, 0.2221], ["Si", 0.0, 0.25, 0.1777], ["Si", 0.25, 0.0, 0.1777], ["Si", 0.0, 0.75, 0.1777], ["Si", 0.25, 0.5, 0.1777], ["Si", 0.5, 0.25, 0.1777], ["Si", 0.75, 0.0, 0.1777], ["Si", 0.5, 0.75, 0.1777], ["Si", 0.75, 0.5, 0.1777], ["Si", 0.125, 0.125, 0.1333], ["Si", 0.375, 0.375, 0.1333], ["Si", 0.125, 0.625, 0.1333], ["Si", 0.375, 0.875, 0.1333], ["Si", 0.625, 0.125, 0.1333], ["Si", 0.875, 0.375, 0.1333], ["Si", 0.625, 0.625, 0.1333], ["Si", 0.875, 0.875, 0.1333], ["Si", 0.0007, 0.9989, 0.0861], ["Si", 0.253, 0.2462, 0.0879], ["Si", 0.997, 0.5046, 0.089], ["Si", 0.2466, 0.7526, 0.0904], ["Si", 0.5085, 0.9936, 0.087], ["Si", 0.7478, 0.2513, 0.087], ["Si", 0.5035, 0.496, 0.0879], ["Si", 0.7531, 0.7506, 0.0849], ["Si", 0.1278, 0.3811, 0.0477], ["Si", 0.379, 0.1158, 0.0437], ["Si", 0.1226, 0.8652, 0.0415], ["Si", 0.3791, 0.6321, 0.0494], ["Si", 0.6209, 0.3714, 0.0389], ["Si", 0.8787, 0.1314, 0.042], ["Si", 0.6378, 0.877, 0.0363], ["Si", 0.8765, 0.6234, 0.0387], ["Si", 0.9836, 0.2867, 0.002], ["Si", 0.2759, 0.9654, 0.0013], ["Si", 0.031, 0.7151, 0.9914], ["Si", 0.2441, 0.5207, 0.0063], ["Si", 0.5166, 0.2153, 0.9954], ["Si", 0.7493, 0.0342, 0.9897], ["Si", 0.4818, 0.7603, 0.9994], ["Si", 0.7658, 0.4799, 0.9943], ["O", 0.8198, 0.0178, 0.9432], ["Al", 0.5091, 0.6647, 0.6353], ["O", 0.0601, 0.0723, 0.896], ["O", 0.5891, 0.5873, 0.5876], ["Al", 0.5937, 0.5927, 0.92], ["O", 0.0576, 0.634, 0.6466], ["Al", 0.9904, 0.1882, 0.819], ["Al", 0.832, 0.8025, 0.7393], ["Al", 0.6847, 0.4612, 0.6079], ["O", 0.1164, 0.8305, 0.5872], ["O", 0.191, 0.75, 0.6947], ["O", 0.7596, 0.9904, 0.6432], ["O", 0.4886, 0.475, 0.5001], ["O", 0.0822, 0.6185, 0.4619], ["Al", 0.0069, 0.759, 0.8847], ["Er", 0.4208, 0.634, 0.8344], ["Al", 0.8448, 0.2865, 0.5437], ["O", 0.1418, 0.8488, 0.8709], ["O", 0.3183, 0.0557, 0.8787], ["Al", 0.585, 0.4126, 0.6916], ["O", 0.361, 0.1927, 0.7745], ["O", 0.4235, 0.9245, 0.4783], ["O", 0.532, 0.685, 0.776], ["O", 0.8641, 0.8688, 0.5775], ["Al", 0.1242, 0.2312, 0.5802], ["O", 0.0274, 0.3001, 0.8619], ["Al", 0.1923, 0.9767, 0.902], ["Al", 0.3405, 0.4423, 0.913], ["Al", 0.5749, 0.6938, 0.7224], ["O", 0.3223, 0.4628, 0.7869], ["O", 0.5619, 0.3974, 0.7963], ["Er", 0.1328, 0.4639, 0.8394], ["Al", 0.8444, 0.4886, 0.7016], ["O", 0.0091, 0.793, 0.7545], ["Al", 0.7418, 0.3471, 0.7834], ["Al", 0.6434, 0.1296, 0.5235], ["O", 0.2848, 0.7027, 0.7735], ["O", 0.9986, 0.749, 0.9413], ["O", 0.4491, 0.7868, 0.7046], ["O", 0.2204, 0.7789, 0.4981], ["O", 0.6306, 0.1244, 0.9811], ["O", 0.0003, 0.3104, 0.5554], ["O", 0.081, 0.5411, 0.7686], ["Al", 0.8901, 0.0025, 0.6792], ["O", 0.6647, 0.1608, 0.7798], ["Al", 0.7793, 0.0064, 0.5863], ["O", 0.7209, 0.3061, 0.8446], ["O", 0.325, 0.4657, 0.967], ["O", 0.9016, 0.4064, 0.4584], ["Er", 0.9985, 0.7947, 0.5199], ["Er", 0.9676, 0.4801, 0.602], ["Al", 0.2388, 0.5593, 0.7504], ["Al", 0.6363, 0.9033, 0.6665], ["O", 0.2708, 0.2362, 0.5549], ["O", 0.5141, 0.6849, 0.9556], ["Er", 0.4567, 0.0466, 0.8244], ["O", 0.816, 0.9709, 0.7315], ["O", 0.4559, 0.7283, 0.5374], ["Al", 0.0274, 0.7294, 0.699], ["O", 0.6083, 0.087, 0.4697], ["Er", 0.1683, 0.8681, 0.7986], ["O", 0.6948, 0.7897, 0.7051], ["Al", 0.0641, 0.2558, 0.6781], ["O", 0.1302, 0.3315, 0.6293], ["O", 0.1937, 0.2022, 0.7087], ["O", 0.5723, 0.0282, 0.6973], ["O", 0.8742, 0.3785, 0.9844], ["O", 0.0584, 0.2497, 0.9592], ["O", 0.2534, 0.3014, 0.8974], ["Al", 0.9797, 0.7754, 0.6115], ["O", 0.5017, 0.4649, 0.8919], ["O", 0.9787, 0.3877, 0.7029], ["O", 0.5722, 0.9241, 0.7768], ["O", 0.6269, 0.6282, 0.4601], ["O", 0.3861, 0.8486, 0.8249], ["Al", 0.6634, 0.029, 0.7463], ["O", 0.1082, 0.0776, 0.7965], ["O", 0.8042, 0.7374, 0.7904], ["O", 0.958, 0.8504, 0.6662], ["O", 0.777, 0.155, 0.5656], ["Al", 0.5697, 0.3572, 0.8537], ["O", 0.8032, 0.4988, 0.646], ["O", 0.4993, 0.2043, 0.5409], ["Er", 0.6977, 0.8264, 0.8413], ["O", 0.3323, 0.971, 0.564], ["Er", 0.3856, 0.1191, 0.695], ["O", 0.1404, 0.613, 0.9853], ["Al", 0.9045, 0.0104, 0.895], ["O", 0.1115, 0.0841, 0.5979], ["Al", 0.197, 0.185, 0.7665], ["Al", 0.2206, 0.6276, 0.6584], ["Al", 0.3056, 0.8584, 0.6971], ["Al", 0.3765, 0.1909, 0.9025], ["O", 0.009, 0.642, 0.8428], ["Al", 0.4256, 0.3463, 0.7696], ["Al", 0.0982, 0.2315, 0.9068], ["O", 0.3165, 0.9442, 0.7464], ["O", 0.8906, 0.6427, 0.7157], ["Al", 0.4325, 0.8233, 0.7691], ["O", 0.873, 0.0979, 0.8462], ["O", 0.4469, 0.2418, 0.9493], ["O", 0.9468, 0.6541, 0.5717], ["O", 0.1394, 0.1373, 0.4577], ["O", 0.5815, 0.8061, 0.6249], ["O", 0.3195, 0.3151, 0.4739], ["O", 0.3926, 0.1826, 0.6284], ["Al", 0.9889, 0.3872, 0.7615], ["O", 0.7944, 0.7649, 0.493], ["O", 0.1171, 0.313, 0.7857], ["Al", 0.461, 0.569, 0.5482], ["O", 0.646, 0.9765, 0.5523], ["O", 0.7153, 0.5261, 0.947], ["O", 0.5728, 0.3776, 0.6359], ["O", 0.5619, 0.5771, 0.6832], ["O", 0.2557, 0.5091, 0.695], ["O", 0.29, 0.9585, 0.6542], ["O", 0.9595, 0.1398, 0.6733], ["Al", 0.3833, 0.1283, 0.5738], ["Al", 0.9377, 0.6341, 0.7884], ["O", 0.7857, 0.4193, 0.5672], ["O", 0.7567, 0.2559, 0.4957], ["Er", 0.3493, 0.3798, 0.6359], ["O", 0.8822, 0.8598, 0.8732], ["O", 0.891, 0.2595, 0.779], ["O", 0.2762, 0.5479, 0.876], ["O", 0.5997, 0.6771, 0.8706], ["O", 0.8621, 0.483, 0.7816], ["O", 0.3537, 0.6301, 0.6265], ["O", 0.4553, 0.3343, 0.7115], ["Er", 0.6662, 0.7804, 0.5521], ["Al", 0.7224, 0.1436, 0.8358], ["Al", 0.3555, 0.8519, 0.5219], ["O", 0.3718, 0.4467, 0.5676], ["Al", 0.2039, 0.958, 0.6037], ["O", 0.2193, 0.0121, 0.9558], ["O", 0.478, 0.2283, 0.8596], ["O", 0.3805, 0.8655, 0.9855], ["Al", 0.3866, 0.3303, 0.525], ["O", 0.6375, 0.0192, 0.8556], ["O", 0.9865, 0.9693, 0.4897], ["O", 0.7168, 0.401, 0.724]]}, "structure_after_r2scan": {"lattice_angstrom": [[10.88, 0.0, 0.0], [0.0, 10.88, 0.0], [0.0, 0.0, 30.61]], "sites_fractional": [["Si", 0.0314, 0.0288, 0.448], ["Si", 0.2372, 0.2328, 0.4407], ["Si", 0.9959, 0.5042, 0.4357], ["Si", 0.1982, 0.7162, 0.4498], ["Si", 0.5051, 0.9988, 0.4457], ["Si", 0.794, 0.2972, 0.4465], ["Si", 0.5233, 0.5213, 0.4497], ["Si", 0.7327, 0.7261, 0.4464], ["Si", 0.1284, 0.3743, 0.3978], ["Si", 0.3779, 0.1192, 0.3998], ["Si", 0.1221, 0.8745, 0.4024], ["Si", 0.3665, 0.622, 0.4081], ["Si", 0.6288, 0.379, 0.4043], ["Si", 0.882, 0.1334, 0.4047], ["Si", 0.6269, 0.8717, 0.4022], ["Si", 0.8678, 0.6294, 0.3967], ["Si", 0.9995, 0.2503, 0.355], ["Si", 0.251, 0.9959, 0.3558], ["Si", 0.9993, 0.7543, 0.3551], ["Si", 0.2539, 0.5019, 0.3562], ["Si", 0.5022, 0.2508, 0.3573], ["Si", 0.7532, 0.0027, 0.3585], ["Si", 0.4959, 0.7479, 0.3584], ["Si", 0.7458, 0.4988, 0.3546], ["Si", 0.125, 0.125, 0.311], ["Si", 0.375, 0.375, 0.311], ["Si", 0.125, 0.625, 0.311], ["Si", 0.375, 0.875, 0.311], ["Si", 0.625, 0.125, 0.311], ["Si", 0.875, 0.375, 0.311], ["Si", 0.625, 0.625, 0.311], ["Si", 0.875, 0.875, 0.311], ["Si", 0.0, 0.0, 0.2666], ["Si", 0.25, 0.25, 0.2666], ["Si", 0.0, 0.5, 0.2666], ["Si", 0.25, 0.75, 0.2666], ["Si", 0.5, 0.0, 0.2666], ["Si", 0.75, 0.25, 0.2666], ["Si", 0.5, 0.5, 0.2666], ["Si", 0.75, 0.75, 0.2666], ["Si", 0.125, 0.375, 0.2221], ["Si", 0.375, 0.125, 0.2221], ["Si", 0.125, 0.875, 0.2221], ["Si", 0.375, 0.625, 0.2221], ["Si", 0.625, 0.375, 0.2221], ["Si", 0.875, 0.125, 0.2221], ["Si", 0.625, 0.875, 0.2221], ["Si", 0.875, 0.625, 0.2221], ["Si", 0.0, 0.25, 0.1777], ["Si", 0.25, 0.0, 0.1777], ["Si", 0.0, 0.75, 0.1777], ["Si", 0.25, 0.5, 0.1777], ["Si", 0.5, 0.25, 0.1777], ["Si", 0.75, 0.0, 0.1777], ["Si", 0.5, 0.75, 0.1777], ["Si", 0.75, 0.5, 0.1777], ["Si", 0.125, 0.125, 0.1333], ["Si", 0.375, 0.375, 0.1333], ["Si", 0.125, 0.625, 0.1333], ["Si", 0.375, 0.875, 0.1333], ["Si", 0.625, 0.125, 0.1333], ["Si", 0.875, 0.375, 0.1333], ["Si", 0.625, 0.625, 0.1333], ["Si", 0.875, 0.875, 0.1333], ["Si", 0.0, 0.999, 0.0867], ["Si", 0.2522, 0.2465, 0.0884], ["Si", 0.9967, 0.5046, 0.089], ["Si", 0.2459, 0.7526, 0.0906], ["Si", 0.5072, 0.9942, 0.0871], ["Si", 0.7465, 0.2517, 0.0873], ["Si", 0.503, 0.4959, 0.0884], ["Si", 0.7528, 0.7506, 0.0853], ["Si", 0.1272, 0.38, 0.0479], ["Si", 0.3754, 0.1156, 0.0439], ["Si", 0.1203, 0.8655, 0.0418], ["Si", 0.3778, 0.6303, 0.0501], ["Si", 0.6178, 0.3712, 0.0389], ["Si", 0.8776, 0.1307, 0.0429], ["Si", 0.6365, 0.8761, 0.0371], ["Si", 0.8744, 0.6234, 0.0389], ["Si", 0.9809, 0.2862, 0.0036], ["Si", 0.2746, 0.9634, 0.0021], ["Si", 0.0293, 0.7151, 0.993], ["Si", 0.2422, 0.5206, 0.0072], ["Si", 0.5143, 0.2136, 0.9967], ["Si", 0.7462, 0.0326, 0.9925], ["Si", 0.4808, 0.7587, 0.0012], ["Si", 0.7635, 0.4789, 0.9952], ["O", 0.8157, 0.0131, 0.9456], ["Al", 0.5034, 0.6576, 0.635], ["O", 0.0532, 0.068, 0.8976], ["O", 0.586, 0.5834, 0.5879], ["Al", 0.5882, 0.5903, 0.9209], ["O", 0.0505, 0.6267, 0.6476], ["Al", 0.9854, 0.1833, 0.8207], ["Al", 0.8245, 0.7961, 0.7404], ["Al", 0.6792, 0.4562, 0.6086], ["O", 0.1085, 0.8286, 0.5883], ["O", 0.1828, 0.7449, 0.6958], ["O", 0.7523, 0.9864, 0.6442], ["O", 0.4853, 0.472, 0.5003], ["O", 0.0773, 0.6176, 0.4647], ["Al", 0.9985, 0.7553, 0.8855], ["Er", 0.4098, 0.6382, 0.8363], ["Al", 0.8416, 0.281, 0.5442], ["O", 0.1326, 0.846, 0.8701], ["O", 0.3123, 0.052, 0.8787], ["Al", 0.5765, 0.4075, 0.6922], ["O", 0.355, 0.1861, 0.7757], ["O", 0.4231, 0.9211, 0.4803], ["O", 0.5214, 0.6803, 0.778], ["O", 0.8543, 0.8595, 0.5787], ["Al", 0.1201, 0.2292, 0.5816], ["O", 0.0232, 0.2959, 0.8633], ["Al", 0.1861, 0.9724, 0.9021], ["Al", 0.3351, 0.4391, 0.9135], ["Al", 0.5647, 0.6882, 0.7242], ["O", 0.3157, 0.4567, 0.7889], ["O", 0.5561, 0.3893, 0.7962], ["Er", 0.1259, 0.4589, 0.8407], ["Al", 0.8383, 0.4819, 0.7022], ["O", 0.0016, 0.7893, 0.7552], ["Al", 0.7332, 0.3392, 0.7838], ["Al", 0.64, 0.1259, 0.5239], ["O", 0.2722, 0.6966, 0.7773], ["O", 0.9968, 0.7501, 0.9425], ["O", 0.4383, 0.783, 0.7083], ["O", 0.2155, 0.7768, 0.5], ["O", 0.6294, 0.1241, 0.9826], ["O", 0.9957, 0.3075, 0.5576], ["O", 0.0732, 0.5331, 0.7715], ["Al", 0.8826, 0.9969, 0.6802], ["O", 0.6601, 0.1554, 0.7804], ["Al", 0.7732, 0.9994, 0.5869], ["O", 0.7129, 0.3008, 0.8456], ["O", 0.3212, 0.4648, 0.9674], ["O", 0.8995, 0.4057, 0.4613], ["Er", 0.994, 0.787, 0.5195], ["Er", 0.9593, 0.4768, 0.602], ["Al", 0.231, 0.5533, 0.7528], ["Al", 0.6297, 0.8975, 0.6675], ["O", 0.2689, 0.237, 0.5585], ["O", 0.5116, 0.6821, 0.9573], ["Er", 0.4499, 0.0426, 0.8257], ["O", 0.8068, 0.9644, 0.7323], ["O", 0.4508, 0.726, 0.5397], ["Al", 0.0192, 0.7237, 0.6994], ["O", 0.6042, 0.0832, 0.471], ["Er", 0.1586, 0.8631, 0.7986], ["O", 0.6854, 0.7834, 0.7069], ["Al", 0.0597, 0.2507, 0.679], ["O", 0.126, 0.3295, 0.6309], ["O", 0.1887, 0.1958, 0.7099], ["O", 0.5626, 0.0216, 0.6983], ["O", 0.8725, 0.3782, 0.9854], ["O", 0.0551, 0.2466, 0.9608], ["O", 0.2481, 0.2977, 0.8994], ["Al", 0.9723, 0.7702, 0.6113], ["O", 0.4959, 0.4624, 0.8921], ["O", 0.9719, 0.3802, 0.7046], ["O", 0.5632, 0.921, 0.7784], ["O", 0.6235, 0.6297, 0.4641], ["O", 0.3788, 0.8464, 0.8264], ["Al", 0.6543, 0.0236, 0.747], ["O", 0.102, 0.0704, 0.7981], ["O", 0.7965, 0.7324, 0.792], ["O", 0.9489, 0.8441, 0.6668], ["O", 0.7748, 0.1476, 0.5659], ["Al", 0.5621, 0.3529, 0.854], ["O", 0.7983, 0.4943, 0.6466], ["O", 0.4962, 0.2003, 0.5428], ["Er", 0.6893, 0.8226, 0.842], ["O", 0.327, 0.968, 0.5656], ["Er", 0.3773, 0.114, 0.6954], ["O", 0.138, 0.6126, 0.9864], ["Al", 0.8969, 0.0057, 0.8969], ["O", 0.1094, 0.0831, 0.6003], ["Al", 0.191, 0.1775, 0.7676], ["Al", 0.213, 0.62, 0.6603], ["Al", 0.2963, 0.8543, 0.6984], ["Al", 0.3706, 0.1862, 0.9038], ["O", 0.0001, 0.6349, 0.8448], ["Al", 0.4177, 0.3406, 0.7701], ["Al", 0.093, 0.2271, 0.9084], ["O", 0.3041, 0.9389, 0.748], ["O", 0.8843, 0.6357, 0.7173], ["Al", 0.424, 0.8211, 0.7703], ["O", 0.8665, 0.0945, 0.8483], ["O", 0.4439, 0.2368, 0.9501], ["O", 0.9452, 0.6476, 0.5717], ["O", 0.1367, 0.1332, 0.4611], ["O", 0.5743, 0.8001, 0.6264], ["O", 0.312, 0.3102, 0.4767], ["O", 0.3877, 0.1792, 0.6304], ["Al", 0.9815, 0.3804, 0.7632], ["O", 0.7922, 0.7635, 0.4946], ["O", 0.1096, 0.3049, 0.7874], ["Al", 0.4589, 0.5659, 0.5478], ["O", 0.6398, 0.9708, 0.5534], ["O", 0.7113, 0.524, 0.9477], ["O", 0.5642, 0.3762, 0.6365], ["O", 0.5528, 0.5725, 0.6845], ["O", 0.2479, 0.5038, 0.6977], ["O", 0.2823, 0.956, 0.656], ["O", 0.9558, 0.1326, 0.6757], ["Al", 0.3795, 0.1249, 0.5754], ["Al", 0.9286, 0.6263, 0.7901], ["O", 0.7821, 0.4116, 0.5692], ["O", 0.7526, 0.2535, 0.4966], ["Er", 0.3448, 0.3741, 0.6353], ["O", 0.8717, 0.8553, 0.8745], ["O", 0.8841, 0.2537, 0.7811], ["O", 0.2688, 0.5435, 0.8762], ["O", 0.5888, 0.6779, 0.8717], ["O", 0.8532, 0.4761, 0.7825], ["O", 0.3474, 0.6217, 0.6291], ["O", 0.4476, 0.3272, 0.712], ["Er", 0.6595, 0.7781, 0.5506], ["Al", 0.716, 0.1388, 0.8365], ["Al", 0.3509, 0.8496, 0.5228], ["O", 0.3733, 0.4431, 0.5691], ["Al", 0.1976, 0.9542, 0.6047], ["O", 0.2183, 0.0064, 0.9557], ["O", 0.4701, 0.224, 0.8602], ["O", 0.3802, 0.8639, 0.9872], ["Al", 0.3852, 0.3268, 0.526], ["O", 0.63, 0.0141, 0.8558], ["O", 0.9847, 0.964, 0.4924], ["O", 0.7098, 0.3939, 0.724]]}, "definitions": "The barrier for holes is the channel's valence edge less the insulator's, and that for electrons is the insulator's conduction edge less the channel's. By our own rule, the glass's valence edge passes over one filled level for every 20 anions, which in oxides usually puts it 0.2 to 0.7 eV under the highest, and with nitrogen can put it further. Its conduction edge passes over up to as many empty levels that are spread over fewer than ten atoms.", "run_times": ["r²SCAN and HSE06 on the channel's crystal in our DFT code (8 atoms): 26 s on 16 vCPUs (Intel Xeon).", "melt, quench and vibrations of the glass with PET-MAD, 6 runs (115 atoms): 2,138 to 3,420 s each on 4 vCPUs (AMD EPYC).", "r²SCAN relaxation of the glass in our DFT code, 6 runs (115 atoms): 118 to 234 s each on 16 vCPUs (AMD EPYC, Intel Xeon).", "levels of the glass in our DFT code, once with HSE06 and twice with dielectric-dependent PBE0, 6 runs (115 atoms): 159 to 412 s each on 16 vCPUs (AMD EPYC, Intel Xeon).", "melt and quench of the insulator on the channel with PET-MAD, 10 runs (229 atoms): 986 to 1,434 s each on 16 vCPUs (AMD EPYC).", "r²SCAN relaxation of the stack in our DFT code, 10 runs (229 atoms): 98 to 187 s each on 16 vCPUs (AMD EPYC, Intel Xeon)."]}